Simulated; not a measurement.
{"formula": "CaPt2ZnGa", "space_group": "I-4m2", "property": "plasma frequency and Fermi velocity", "method": {"name": "r²SCAN", "program": "The DFT code and BoltzTraP2 26.3.1", "known_error": "In our tests on 28 metals, its plasma frequencies missed the measured ones by 13% in the median and were mostly too high, most of all in the magnets Fe and FeSn, at 1.7 and 2.6 times the measured."}, "notes": ["BoltzTraP2 interpolated the bands from 187 irreducible k-points. The sums over the Fermi surface are at 300 K, without spin–orbit coupling. The plasma frequency is Drude's, unscreened. All electrons are taken to have one mean free path λ, which isn't calculated. Correlations that make electrons heavier are left out."], "values": {"plasma_frequency_eV": 5.94, "rms_fermi_velocity_1e5_m_per_s": 8.44, "resistivity_times_mean_free_path_1e-16_ohm_m2": 12.3, "lowest_plasma_frequency_eV": 5.94, "highest_plasma_frequency_eV": 5.96, "resistivity_times_mean_free_path_along_best_axis_1e-16_ohm_m2": 12.0, "resistivity_times_mean_free_path_along_worst_axis_1e-16_ohm_m2": 12.9}, "structure": {"cell": {"a": 4.05, "c": 11.416}, "sites": [["Ca", "2a", 0, 0, 0], ["Pt", "4e", 0, 0, 0.3845], ["Zn", "2c", 0, 0.5, 0.25], ["Ga", "2d", 0, 0.5, 0.75]], "relaxed_in": "r²SCAN", "starting_structure": "a calculated one from the Alexandria database"}, "ground_state": {"method": "r²SCAN", "program": "dft", "energy_above_hull_meV_per_atom": 49, "magnetic_order": "none"}, "notes_on_the_results": {"notes": ["The plasma frequency is 5.94 eV in the ab plane and 5.96 along c, with a root mean square of 5.94. On their own k-mesh, these sums have 0.36 states per eV and atom at the Fermi level.", "The resistivity times λ is 12.0 × 10⁻¹⁶ Ω m² in the ab plane and 12.9 along c, with a harmonic mean of 12.3."]}, "run_times": {"this_property": ["r²SCAN single point with band energies, 3 runs (5 atoms, 512 k-points): from 16 s (bands at 87 k-points) to 27 s (bands at 320 k-points) on 4 vCPUs (AMD EPYC), summing to 62 s.", "BoltzTraP2, band interpolation and Boltzmann transport, 2 runs (5 atoms, 5 bands): 10 s (187 irreducible k-points) and 12 s (87 irreducible k-points) on 4 vCPUs (AMD EPYC).", "Together these used 5.6 vCPU-minutes."]}}